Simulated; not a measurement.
{"material": "BaPd4B", "space_group": "Pnma (62)", "method": "Plane-wave PAW DFT in our DFT code, on a perfect, fully ordered crystal, which may really be disordered, or stable only at another pressure or temperature. The main method, r²SCAN, relaxed it at 0 K within its space group, and searched its primitive cell for a lower electronic or magnetic state. Its Fermi surface is in r²SCAN, PBEsol, LAK (the meta-GGA of Lebeda, Aschebrock and Kümmel), HSE06 and r²SCAN with spin–orbit coupling, all from that structure and any moments, with no further search. Spin–orbit coupling is left out unless it's named. The interpolated bands were cut into sheets at a row of energies, for a thermal mean at 295 K, and Chambers's formula was summed over the electrons' semiclassical orbits on them, without magnetic breakdown. Except in any section on phonons, the scattering isn't calculated. Every state is assumed to have either the same mean free path λ or the same relaxation time, whose size then cancels from the weak-field Hall coefficient. In r²SCAN, PBEsol, LAK, HSE06 and r²SCAN with spin–orbit coupling the sheets are the program's coarser ones, since the run with the usual ones failed. The Hall tensors for assumed scattering in r²SCAN, PBEsol, LAK, HSE06 and r²SCAN with spin–orbit coupling, at 295 K, and any bands' parts of them, come instead from further runs, in which our own code summed the weak-field limit of Chambers's formula over the sheets' triangles, with no orbits. Those sheets were cut at the usual accuracy, though in PBEsol, LAK and HSE06 without the program's optional refinement.", "definitions": "The Hall tensor R is that of E = (R B) × J, and is negative for electrons. Its mean is a third of its trace. The Hall density is 1/|eR|, from that mean, and counts the carriers only for a single round pocket. ρλ is the resistivity times an equal path, and its mean is that of the mean conductivity. The Hall mobility is the size of the mean R over the mean resistivity, so in an anisotropic metal it mixes directions. It's left out where the anisotropy is extreme, or puts it above the mobility for every choice of axes. The ballistic conductance is per area of the named plane. x lies along a, y in the plane of a and b, and z at right angles to both.", "tests": "Our tests, as shares of a Hall tensor's largest component (or of 0.5e-10 m³/C, if that is more), for assumed scattering: in the main method, finer meshes and sheets moved about 4,000 metals' tensors at 0 K by a median 0.3%, about one in 100 by over 10%, and the worst by 56%. Our own sum over the triangles stands in for the orbits where the usual sheets failed, where ρλ differs over tenfold between directions, or where the tensors at 0 and 295 K lie very far apart. In PBEsol, VASP with BoltzTraP2 repeated 131 cells of up to 8 atoms within a median 2.5% for equal paths and 5% for equal times, though a tenth were over about 20% off, and the worst 73%. The finer settings moved the mean transverse magnetoresistance at 100 T nm by a median 0.3% of itself and up to 20%, where it's over 0.001%. HSE06's k-mesh is twice as coarse as the others', and neither it nor the phonons' meshes were tested.", "lab_check": "Our Hall coefficients missed their lab check, which was fixed beforehand for equal paths. In 15 nonmagnetic compounds at room temperature, two of them silicides and none an aluminide, the main method's differed from the measured ones by a median 59%, with one sign wrong, and 5 of 14 elements' signs were wrong too. For equal times the compounds' differed by 57%, with no sign wrong. With the phonons' own scattering they differed by 39%, with no sign wrong, in the 14 that gave a value. Most of the measurements are of films or were read off figures, and three doubtful ones were left out. Other studies of three of our worst misses, which we looked for only afterwards, differ from those used by up to tenfold and lie nearer to ours, so these figures may overstate our errors up to twofold.", "doubts": ["Some of these results are doubtful; see the notes after them."], "with_the_phonons'_scattering": "Its phonons weren't calculated, so its stability is unchecked too.", "Hall_coefficient_at_295_K_for_assumed_scattering_1e-10_m3_C": {"r²SCAN": {"equal_mean_free_paths": {"field along a": 15.6, "field along b": -3.59, "field along c": -8.47, "mean": 1.17}, "equal_relaxation_times": {"field along a": 11.3, "field along b": -5.29, "field along c": -8.43, "mean": -0.804}}, "PBEsol": {"equal_mean_free_paths": {"field along a": 13.8, "field along b": -2.29, "field along c": -7.24, "mean": 1.44}, "equal_relaxation_times": {"field along a": 10.4, "field along b": -4.21, "field along c": -7.73, "mean": -0.5}}, "LAK": {"equal_mean_free_paths": {"field along a": 15.9, "field along b": -3.55, "field along c": -8.41, "mean": 1.32}, "equal_relaxation_times": {"field along a": 12.1, "field along b": -4.96, "field along c": -7.92, "mean": -0.271}}, "HSE06": {"equal_mean_free_paths": {"field along a": 13.6, "field along b": -2.23, "field along c": -8.08, "mean": 1.08}, "equal_relaxation_times": {"field along a": 9.85, "field along b": -4.99, "field along c": -8.46, "mean": -1.2}}, "r²SCAN with spin–orbit coupling": {"equal_mean_free_paths": {"field along a": 15.5, "field along b": -4.13, "field along c": -8.63, "mean": 0.923}, "equal_relaxation_times": {"field along a": 11.7, "field along b": -5.32, "field along c": -8.5, "mean": -0.691}}}, "its_mean_for_equal_paths": {"sign": "All 5 methods with a value have it positive, though they share that assumption.", "range_across_methods_1e-10_m3_C": 0.517, "as_percent_of_their_mean_size": 44.0, "equal_times_give_the_opposite_sign_in": ["r²SCAN", "PBEsol", "LAK", "HSE06", "r²SCAN with spin–orbit coupling"]}, "by_band_in_r²SCAN_for_equal_paths": {"about": "The bands near the Fermi level, upwards in energy, but for those with next to no part. Two that a screw axis sticks together on a face of the zone count as one.", "bands": [{"percent_of_the_conductivity": 44.8, "part_of_the_mean_Hall_coefficient_1e-10_m3_C": 16.2}, {"percent_of_the_conductivity": 55.2, "part_of_the_mean_Hall_coefficient_1e-10_m3_C": -15.1}]}, "magnetoresistance": {"about": "The rise of the resistivity in a field, in % and to no finer than 0.001, for equal paths. It depends only on the field times the path. A mean is over fields and currents along x, y and z. These values have no lab check.", "transverse_mean": {"r²SCAN": {"100 T nm": 4.4, "1000 T nm": 110.0}, "PBEsol": {"100 T nm": 4.3, "1000 T nm": 100.0}, "LAK": {"100 T nm": 4.4, "1000 T nm": 110.0}, "HSE06": {"100 T nm": 4.5, "1000 T nm": 110.0}, "r²SCAN with spin–orbit coupling": {"100 T nm": 6.1, "1000 T nm": 130.0}}, "longitudinal_mean": {"r²SCAN": {"100 T nm": 2.4, "1000 T nm": 39.0}, "PBEsol": {"100 T nm": 2.4, "1000 T nm": 37.0}, "LAK": {"100 T nm": 2.5, "1000 T nm": 38.0}, "HSE06": {"100 T nm": 2.4, "1000 T nm": 38.0}, "r²SCAN with spin–orbit coupling": {"100 T nm": 2.2, "1000 T nm": 25.0}}, "in_r²SCAN_at_100_T_nm": {"field along x": {"current along x": 1.2, "current along y": 3.4, "current along z": 3.8}, "field along y": {"current along x": 2.7, "current along y": 2.2, "current along z": 4.2}, "field along z": {"current along x": 6.8, "current along y": 5.2, "current along z": 3.9}}}, "Fermi_surface": {"r²SCAN": {"rho_lambda_1e-16_ohm_m2": {"along a": 18.8, "along b": 34.5, "along c": 61.0, "mean": 30.4}, "mean_speed_1e5_m_s": 5.01, "ballistic_conductance_1e15_S_m2": {"(001)": 0.157, "(100)": 0.338, "(010)": 0.232, "(110)": 0.277, "(101)": 0.308, "(011)": 0.222, "(111)": 0.266}}, "PBEsol": {"rho_lambda_1e-16_ohm_m2": {"along a": 18.2, "along b": 34.4, "along c": 54.9, "mean": 29.4}, "mean_speed_1e5_m_s": 4.73, "ballistic_conductance_1e15_S_m2": {"(001)": 0.17, "(100)": 0.349, "(010)": 0.236, "(110)": 0.285, "(101)": 0.319, "(011)": 0.227, "(111)": 0.274}}, "LAK": {"rho_lambda_1e-16_ohm_m2": {"along a": 19.5, "along b": 34.0, "along c": 64.6, "mean": 31.2}, "mean_speed_1e5_m_s": 5.03, "ballistic_conductance_1e15_S_m2": {"(001)": 0.15, "(100)": 0.328, "(010)": 0.232, "(110)": 0.271, "(101)": 0.299, "(011)": 0.222, "(111)": 0.261}}, "HSE06": {"rho_lambda_1e-16_ohm_m2": {"along a": 18.9, "along b": 34.1, "along c": 62.0, "mean": 30.5}, "mean_speed_1e5_m_s": 5.85, "ballistic_conductance_1e15_S_m2": {"(001)": 0.156, "(100)": 0.337, "(010)": 0.233, "(110)": 0.277, "(101)": 0.308, "(011)": 0.223, "(111)": 0.266}}, "r²SCAN with spin–orbit coupling": {"rho_lambda_1e-16_ohm_m2": {"along a": 19.4, "along b": 34.9, "along c": 61.9, "mean": 31.1}, "mean_speed_1e5_m_s": 4.87, "ballistic_conductance_1e15_S_m2": {"(001)": 0.153, "(100)": 0.329, "(010)": 0.226, "(110)": 0.271, "(101)": 0.3, "(011)": 0.218, "(111)": 0.261}}}, "at_0_K": {"Hall_coefficient_1e-10_m3_C": {"r²SCAN": {"equal_mean_free_paths": {"field along a": 18.8, "field along b": -4.28, "field along c": -8.56, "mean": 1.98}, "equal_relaxation_times": {"field along a": 13.3, "field along b": -5.83, "field along c": -8.89, "mean": -0.466}}}, "largest_change_of_a_component_with_finer_meshes_and_sheets_in_r²SCAN": {"equal_mean_free_paths": {"1e-10_m3_C": 0.047, "percent_of_the_largest_component": 0.2}, "equal_relaxation_times": {"1e-10_m3_C": 0.02, "percent_of_the_largest_component": 0.1}}}, "copper_calculated_likewise": {"Hall_coefficient_at_295_K_1e-10_m3_C": {"with_the_phonons'_scattering": {"r²SCAN": -0.399, "PBEsol": -0.389, "RPBE": -0.477}, "equal_mean_free_paths": {"r²SCAN": -0.357, "PBEsol": -0.358, "LAK": -0.35, "HSE06": -0.375}, "equal_relaxation_times": {"r²SCAN": -0.452, "PBEsol": -0.453, "LAK": -0.444, "HSE06": -0.472}}, "transverse_magnetoresistance_at_100_T_nm_percent": {"r²SCAN": 0.027, "PBEsol": 0.027, "LAK": 0.027, "HSE06": 0.028}}, "structure_in_r²SCAN": {"conventional_cell": {"lengths_A": [6.1391, 5.6426, 12.0648], "angles_deg": [90.0, 90.0, 90.0]}, "primitive_vectors_A": [[6.1391, 0.0, 0.0], [0.0, 5.6426, 0.0], [0.0, 0.0, 12.0648]], "fractional_sites": [["Ba", 0.1859, 0.25, 0.1645], ["Ba", 0.3141, 0.75, 0.6645], ["Ba", 0.8141, 0.75, 0.8355], ["Ba", 0.6859, 0.25, 0.3355], ["Pd", 0.1082, 0.25, 0.7324], ["Pd", 0.3918, 0.75, 0.2324], ["Pd", 0.8918, 0.75, 0.2676], ["Pd", 0.6082, 0.25, 0.7676], ["Pd", 0.4365, 0.25, 0.5595], ["Pd", 0.0635, 0.75, 0.0595], ["Pd", 0.5635, 0.75, 0.4405], ["Pd", 0.9365, 0.25, 0.9405], ["Pd", 0.1662, 0.506, 0.4186], ["Pd", 0.3338, 0.494, 0.9186], ["Pd", 0.8338, 0.006, 0.5814], ["Pd", 0.6662, 0.994, 0.0814], ["Pd", 0.8338, 0.494, 0.5814], ["Pd", 0.6662, 0.506, 0.0814], ["Pd", 0.1662, 0.994, 0.4186], ["Pd", 0.3338, 0.006, 0.9186], ["B", 0.0972, 0.25, 0.5519], ["B", 0.4028, 0.75, 0.0519], ["B", 0.9028, 0.75, 0.4481], ["B", 0.5972, 0.25, 0.9481]]}, "notes_on_the_results": {"doubts": ["The mean Hall coefficient's sign depends on the scattering: r²SCAN's for equal paths is the opposite of that for equal times, and so may be wrong.", "In r²SCAN its bands' parts of the mean Hall coefficient for equal paths nearly cancel, so unequal scattering could change even its sign.", "In r²SCAN its ρλ differs 3.2-fold between directions, so a polycrystal's Hall coefficient can lie far from this mean."]}, "run_times": ["r²SCAN relaxation of the crystal, with a search for lower electronic states, in our DFT code (24 atoms): 823 s on 32 vCPUs (Intel Xeon).", "r²SCAN Fermi sheets at 295 K, with their orbits in a magnetic field, in our DFT code, in which at least one calculation stopped for want of memory: 249 s on 16 vCPUs (AMD EPYC).", "r²SCAN Fermi sheets at 295 K, with their orbits in a magnetic field, in our DFT code (24 atoms): 261 s on 16 vCPUs (Intel Xeon).", "r²SCAN Fermi sheets at 0 K, with their orbits in a magnetic field, in our DFT code, 2 runs (24 atoms): 89 to 229 s each on 16 vCPUs (AMD EPYC, Intel Xeon).", "PBEsol Fermi sheets at 295 K, with their orbits in a magnetic field, in our DFT code, in which at least one calculation stopped for want of memory: 511 s on 16 vCPUs (Intel Xeon).", "PBEsol Fermi sheets at 295 K, with their orbits in a magnetic field, in our DFT code (24 atoms): 212 s on 16 vCPUs (Intel Xeon).", "LAK Fermi sheets at 295 K, with their orbits in a magnetic field, in our DFT code, in which at least one calculation stopped for want of memory: 298 s on 16 vCPUs (AMD EPYC).", "LAK Fermi sheets at 295 K, with their orbits in a magnetic field, in our DFT code (24 atoms): 67 s on 16 vCPUs (AMD EPYC).", "HSE06 Fermi sheets at 295 K, with their orbits in a magnetic field, in our DFT code, in which at least one calculation stopped for want of memory: 783 s on 16 vCPUs (Intel Xeon).", "HSE06 Fermi sheets at 295 K, with their orbits in a magnetic field, in our DFT code (24 atoms): 131 s on 16 vCPUs (AMD EPYC).", "r²SCAN with spin–orbit coupling Fermi sheets at 295 K, with their orbits in a magnetic field, in our DFT code, in which at least one calculation stopped for want of memory: 989 s on 16 vCPUs (Intel Xeon).", "r²SCAN with spin–orbit coupling Fermi sheets at 295 K, with their orbits in a magnetic field, in our DFT code (24 atoms): 542 s on 16 vCPUs (Intel Xeon).", "r²SCAN Fermi sheets at 295 K, for the sum over their triangles, in our DFT code (24 atoms): 1,575 s on 16 vCPUs (Intel Xeon Platinum 8259CL).", "PBEsol Fermi sheets at 295 K, for the sum over their triangles, in our DFT code (24 atoms): 78 s on 16 vCPUs (AMD EPYC).", "LAK Fermi sheets at 295 K, for the sum over their triangles, in our DFT code (24 atoms): 80 s on 16 vCPUs (AMD EPYC).", "HSE06 Fermi sheets at 295 K, for the sum over their triangles, in our DFT code (24 atoms): 221 s on 16 vCPUs (AMD EPYC).", "r²SCAN with spin–orbit coupling Fermi sheets at 295 K, for the sum over their triangles, in our DFT code (24 atoms): 320 s on 16 vCPUs (AMD EPYC).", "r²SCAN with spin–orbit coupling Fermi sheets at 295 K, for the sum over their triangles, in our DFT code, in which at least one calculation stopped for want of memory (24 atoms): 1,003 s on 16 vCPUs (Intel Xeon).", "r²SCAN with spin–orbit coupling Fermi sheets at 295 K, for the sum over their triangles, in our DFT code (24 atoms): 2,083 s on 32 vCPUs (Intel Xeon)."]}